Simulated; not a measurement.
{"reaction": "GeH3(NHtBu) → GeH3 + NHtBu", "what": "Loss of NHtBu from (tert-butylamino)germane as a radical, in the gas", "ligands": {"NHtBu": "tert-butylamido"}, "about": "Each species is calculated as one uncharged molecule in vacuum, in its lowest form found, whatever its form in a real solid, liquid or vapour. Molecules are chosen to fill series, and some have never been made.", "series": ["Loss of NHtBu from MH3(NHtBu) as a radical, in the gas", "Loss of X from GeH3X as a radical, in the gas", "Loss of NHtBu from Ge(NHtBu)Z3 as a radical, in the gas"], "method": {"program": "Our DFT code, in Gaussian basis sets, with all electrons and scalar relativity (X2C).", "structures": "Shapes, conformers and spins were searched with the learned potential OrbMol-v2. The lowest few of each spin were then relaxed in PBE0-D3(BJ), which also gave the harmonic vibrations. That used x2c-TZVPPall on C and H, and the energies' basis on other atoms.", "energies": "Single points on those structures, each with a search for lower electronic states, in x2c-TZVPPall (quadruple zeta from K on) with added diffuse functions, and with no counterpoise correction. Open shells are unrestricted, and so is a singlet where that lowers it. Each species has the spin that is lowest in ωB97M-V, which is the main method. ωB97M(2) is a double hybrid.", "CCSD(T)": "On restricted Hartree–Fock orbitals, in x2c-TZVPPall, plus MP2's change on going to x2c-QZVPPall with added diffuse functions. Hf to Hg instead have cc-pwCVTZ-PP and cc-pwCVQZ-PP, with core potentials. The valence is correlated, with any shells just under it, and the rest is frozen. It isn't extrapolated to a complete basis.", "ωB97M-V in PySCF": "A repeat in a second code, PySCF, on the same structures, in def2-TZVPPD, which has core potentials beyond Kr and otherwise no relativity.", "thermal_terms": "An ideal gas at 1 bar, of rigid rotors with PBE0-D3(BJ)'s unscaled harmonic vibrations. The entropy of modes under about 100 cm⁻¹ is damped by Grimme's formula. Only one conformer counts, so entropies and free energies of floppy molecules are rough. All the methods share these terms, and the spin–orbit shift.", "charges_and_bond_orders": "Intrinsic charges and spin populations come from our DFT code's own form of intrinsic atomic orbitals, and bond orders are Wiberg–Mayer indices in similar orbitals.", "spin_orbit_coupling": "Only degenerate radicals' first-order lowering is counted, from their PBE0 orbitals, or for a free atom from our DFT code's built-in PBE atom."}, "check_against_measurements": "This reaction counts as unchecked, as the check had too few cases like it. On 36 measured main-group bond enthalpies (nearly all to H, halogens or alkyls, and none of them to Ga or In), ωB97M-V is off by a mean of 10 kJ/mol (3.1%), and passes the marks that were set beforehand.", "check_of_the_search": "Of 139 random reactions that were searched again, with 2.5 times the effort and other random starts, 0 of 263 species and 2 of 32 saddles came out over 4 kJ/mol lower. The largest fall in a barrier was 41 kJ/mol (13%). The reaction enthalpies moved by a mean of 0.1 kJ/mol (0.04%). That leaves out 1 whose repeat hadn't ended.", "products_less_reactants": {"enthalpy_at_298_K_kJ_per_mol": {"ωB97M-V": 320.8, "PBE0-D3(BJ)": 310.7, "r²SCAN-D4": 296.8, "ωB97M(2)": 330.9, "CCSD(T)": 327.5, "ωB97M-V in PySCF": 328.0}, "agreement": "The 6 values agree on its sign. They span 34 kJ/mol, or 11% of ωB97M-V's.", "its_parts_kJ_per_mol": {"ωB97M-V electronic energy": 336.1, "spin–orbit shift": 0.0, "PBE0-D3(BJ) zero-point energy": -19.9, "heating to 298 K": 4.6}, "PBE0-D3(BJ)_entropy_at_298_K_J_per_mol_K": 173, "ωB97M-V_Gibbs_energy_at_1_bar_kJ_per_mol": {"298 K": 269, "500 K": 234, "700 K": 198}, "D3(BJ)_dispersion's_part_of_PBE0's_value_kJ_per_mol": 11.5}, "the_broken_bond_in_PBE0-D3(BJ)": {"ligand": "NHtBu", "distances_Å": {"Ge–N": 1.835}, "bond_order": 0.91, "relaxed_force_constant_N_per_m": 321, "ligand's_intrinsic_charge_e": -0.3, "ligand's_Bader_charge_e": -0.52, "electronic_energy_to_part_the_unrelaxed_fragments_kJ_per_mol": 330, "their_relaxation_afterwards_kJ_per_mol": {"the rest": -1, "the ligand": -5}}, "ceilings_on_the_rate": {"method": "A rough ceiling, as no path was searched: the equilibrium constant, times the rate at which the two products would rejoin if every collision of hard spheres 5 Å across did so, and at most kT/h. A barrier to rejoining, a change of spin or the need to line up makes the real rate lower, perhaps by powers of ten. It's the forward rate alone, in the high-pressure limit, so a small molecule at a reactor's pressure can be far slower, and a surface far faster. The rates aren't checked against measurements, and an error of 10 kJ/mol changes one 8-fold at 300 °C. The methods share their entropies, whose error can be tenfold too, and isn't in the spread.", "200 °C": {"log10_of_the_rate_per_s": {"ωB97M-V": -16.5, "PBE0-D3(BJ)": -15.4, "r²SCAN-D4": -13.9, "ωB97M(2)": -17.6, "CCSD(T)": -17.2}, "spread_across_methods_in_powers_of_ten": 3.8, "in_ωB97M-V": {"set_by": "the products' parting", "ΔH_kJ_per_mol": 320, "log10_of_the_prefactor_of_exp(−ΔH/RT)_per_s": 18.9}}, "300 °C": {"log10_of_the_rate_per_s": {"ωB97M-V": -10.3, "PBE0-D3(BJ)": -9.4, "r²SCAN-D4": -8.2, "ωB97M(2)": -11.3, "CCSD(T)": -11.0}, "spread_across_methods_in_powers_of_ten": 3.1, "in_ωB97M-V": {"set_by": "the products' parting", "ΔH_kJ_per_mol": 320, "log10_of_the_prefactor_of_exp(−ΔH/RT)_per_s": 18.8}}, "400 °C": {"log10_of_the_rate_per_s": {"ωB97M-V": -6.0, "PBE0-D3(BJ)": -5.2, "r²SCAN-D4": -4.2, "ωB97M(2)": -6.8, "CCSD(T)": -6.5}, "spread_across_methods_in_powers_of_ten": 2.6, "in_ωB97M-V": {"set_by": "the products' parting", "ΔH_kJ_per_mol": 319, "log10_of_the_prefactor_of_exp(−ΔH/RT)_per_s": 18.7}}}, "species": [{"species": "GeH3(NHtBu)", "name": "(tert-butylamino)germane", "formula": "C4H13GeN", "spin": "singlet", "starts_relaxed": {"by the learned potential": 24, "by DFT, until clearly higher": 1}, "in_PBE0-D3(BJ)": {"bonds_to_the_centre": [{"ligand": "H", "count": 2, "distances_Å": {"Ge–H": 1.527}, "bond_order": 0.96, "relaxed_force_constant_N_per_m": 270, "ligand's_intrinsic_charge_e": -0.09}, {"ligand": "H", "count": 1, "distances_Å": {"Ge–H": 1.539}, "bond_order": 0.91, "relaxed_force_constant_N_per_m": 252, "ligand's_intrinsic_charge_e": -0.13}, {"ligand": "NHtBu", "count": 1, "distances_Å": {"Ge–N": 1.835}, "bond_order": 0.91, "relaxed_force_constant_N_per_m": 321, "ligand's_intrinsic_charge_e": -0.3}], "angles_degrees": {"H–Ge–H": [108, 109, 111], "H–Ge–N": [105, 109, 114]}, "centre's_charge_e": {"intrinsic": 0.61, "Bader": 1.6}, "dipole_moment_D": 0.87, "highest_filled_level_eV": -6.57, "orbital_gap_eV": 6.3, "zero_point_energy_kJ_per_mol": 424.4, "entropy_at_298_K_J_per_mol_K": 389, "strongest_harmonic_infrared_bands_[cm⁻¹,km/mol]": [[857, 157], [1262, 96], [2089, 141], [2155, 227], [3116, 63]], "atoms_Å": "Ge 0.000 0.000 0.000; H -1.089 -0.926 0.538; H 1.381 -0.547 0.402; H -0.060 0.070 -1.525; C 1.669 2.518 1.790; C 0.588 2.747 0.733; C 1.233 2.874 -0.641; C -0.174 4.029 1.055; N -0.384 1.654 0.697; H 2.220 1.597 1.588; H 2.385 3.343 1.813; H 1.220 2.433 2.783; H 1.823 1.988 -0.889; H 1.909 3.731 -0.666; H 0.473 3.007 -1.411; H -0.936 4.217 0.298; H 0.501 4.886 1.099; H -0.671 3.946 2.025; H -0.866 1.575 1.582"}}, {"species": "GeH3", "name": "germanium trihydride", "formula": "H3Ge", "spin": "doublet", "⟨S²⟩_in_ωB97M-V": 0.751, "starts_relaxed": {"by the learned potential": 16, "by DFT, until clearly higher": 3}, "in_PBE0-D3(BJ)": {"bonds_to_the_centre": [{"ligand": "H", "count": 3, "distances_Å": {"Ge–H": 1.531}, "bond_order": 0.98, "relaxed_force_constant_N_per_m": 261, "ligand's_intrinsic_charge_e": -0.07}], "angles_degrees": {"H–Ge–H": [111]}, "centre's_charge_e": {"intrinsic": 0.21, "Bader": 0.98}, "centre's_intrinsic_spin_population": 0.97, "dipole_moment_D": 0.02, "highest_filled_level_eV": -6.28, "orbital_gap_eV": 3.5, "zero_point_energy_kJ_per_mol": 52.6, "entropy_at_298_K_J_per_mol_K": 230, "strongest_harmonic_infrared_bands_[cm⁻¹,km/mol]": [[697, 41], [858, 100], [2096, 14], [2142, 283]], "atoms_Å": "Ge 0.000 0.000 0.000; H -1.111 -0.764 -0.724; H 1.319 -0.076 -0.774; H -0.406 1.453 0.260"}}, {"species": "NHtBu", "name": "tert-butylaminyl radical", "formula": "C4H10N", "smiles": "CC(C)(C)[NH]", "spin": "doublet", "⟨S²⟩_in_ωB97M-V": 0.754}], "run_times": ["search over shapes, conformers and spins, with the learned potential OrbMol-v2, 3 runs (4 to 19 atoms): 13 to 90 s each on 4 vCPUs (AMD EPYC, Intel Xeon).", "PBE0-D3(BJ) relaxations and vibrations, in our DFT code (19 atoms): 159 s on 8 vCPUs (AMD EPYC).", "single points in four functionals, with PBE0's charges and bond orders, in our DFT code (19 atoms): 85 s on 8 vCPUs (AMD EPYC).", "PBE0-D3(BJ) relaxations and vibrations, in our DFT code, 2 runs (4 to 15 atoms): 29 to 48 s each on 4 vCPUs (AMD EPYC).", "single points in four functionals, with PBE0's charges and bond orders, in our DFT code, 2 runs (4 to 15 atoms): 13 to 65 s each on 4 vCPUs (AMD EPYC).", "CCSD(T) in a triple-zeta basis, and MP2 in a quadruple-zeta one, in our DFT code, 2 runs (15 to 19 atoms): 133 to 236 s each on 16 vCPUs (AMD EPYC).", "CCSD(T) in a triple-zeta basis, and MP2 in a quadruple-zeta one, in our DFT code (4 atoms): 5 s on 4 vCPUs (AMD EPYC).", "PBE0-D3(BJ) single points of the two unrelaxed fragments, in our DFT code (15 atoms): 7 s on 4 vCPUs (AMD EPYC)."]}